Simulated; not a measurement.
{"material": "amorphous Al₀.₇Ti₀.₃O₁.₆₅ on Ge", "family": "amorphous insulators on silicon, germanium and other cubic channels", "design": {"channel": "Ge", "host": "Al", "guest": "Ti", "share": 0.3, "nitrogen": 0}, "what": "one periodic stack of amorphous Al₀.₇Ti₀.₃O₁.₆₅ and Ge(001), with two interfaces", "formula": "Al38Ti16Ge88O105", "method": "A stack is periodic, with two abrupt interfaces on Ge(001), and has no native oxide, interlayer, hydrogen or fixed charge. The insulator has just enough extra anions to take the electrons of the faces' cut bonds. The insulator was melted and quenched between the faces by the learned potential PET-MAD, with every mass set to 25 u, under restraints that keep the channel whole, its back bonds free of anions, the anions apart and the film unpolarised. Then r²SCAN relaxed it for up to about eight steps at one k-point, with the channel's inner planes held, and lined up the two sides by the potentials at their atoms. The insulator's edges are medians over 6 cells of the glass alone, which PET-MAD quenched and r²SCAN relaxed. They are from PBE0 with 1/ε∞ of exact exchange, in one snapshot of PET-MAD's zero-point and 300 K vibrations. The channel's edges are HSE06's at r²SCAN's lattice, with the valence edge raised as spin–orbit coupling raises r²SCAN's. The code is our DFT code, but for the channel's lattice and spin–orbit shift and the glass's ε∞, which are VASP's.", "check_against_measurements": {"summary": "This method failed its check, against internal photoemission from one group on 12 channels and photoemission from seven groups on silicon. Between channels, a change in the insulator's conduction edge over the channel's valence edge was 0.68 eV off (root mean square), where 0.5 was allowed and predicting no change gives 0.70. A change of insulator was 0.69 eV off for electrons, against 0.64, and 0.87 for holes, against 0.92. Without silica, both were about twice as far off as predicting no change. Against internal photoemission, the conduction edges of insulators other than silica lay 0.5 eV too low on silicon, on average, and 0.5 eV too high on germanium. Barriers for holes were 0.7 eV too high on average, and Al₂O₃'s and HfO₂'s on silicon 0.9 to 2.3 eV too high. Nine of the alloy channels weren't compared, SiGe among them. The channel's gap, which the barrier for electrons subtracts, is unchecked, as are the density, the permittivity and the bonds.", "properties": {}}, "caveats": ["The potential feels no long-range field, and it sets where the ions near the interface end up, and so the interface's dipole. Melting eight pairs again in r²SCAN moved their mean barriers by up to 0.7 eV, and the standard errors leave that out.", "A stack has a gap if r²SCAN gives it over 0.3 eV at its one k-point. The others are averaged in, and the mean is unsound if they are the majority.", "By our own rule, a cell is partly crystallised if its cations' strongest Bragg peak is over half a perfect crystal's. Glassy ones have 0.15 to 0.4 of it, and some lie between.", "The hybrid's gaps of these glasses can miss those of real films by about 2 eV either way. Silica's is 9.9 eV against a measured 8.9 (Afanas'ev and Stesmans, 2000)."], "against_photoemission": "This very pair wasn't compared. In the check's Al₂O₃ on Ge, the insulator's conduction edge over the channel's valence edge is 0.58 eV above one group's measured value, and the barrier for holes is 0.48 eV above what follows from that group's gap of the insulator. This design may miss by another amount.", "this_stack": {"electron_barrier_ev": 1.616, "hole_barrier_ev": 3.818, "r2scan_gap_at_one_k_point_ev": 0.798}, "mean_of_all_stacks": {"electron_barrier_ev": 2.019, "hole_barrier_ev": 3.42, "percent_with_a_gap": 90.0}, "partly_crystallised": false, "strongest_bragg_peak_of_the_cations": 0.171, "mean_atom_of_the_channel_faces": {"bonds_to_insulator_anions": 2.25, "bonds_to_insulator_cations": 0.062, "bonds_along_the_face": 0.0, "share_with_under_four_bonds": 0.0}, "largest_force_left_ev_angstrom": 0.056, "quench_ps": 13.8, "structure_from_learned_potential": {"lattice_angstrom": [[11.361, 0.0, 0.0], [0.0, 11.361, 0.0], [0.0, 0.0, 31.132]], "sites_fractional": [["Ge", 0.0229, 0.9899, 0.466], ["Ge", 0.2385, 0.2245, 0.4568], ["Ge", 0.0188, 0.5397, 0.4533], ["Ge", 0.2537, 0.7491, 0.4504], ["Ge", 0.4989, 0.0251, 0.4577], ["Ge", 0.716, 0.2508, 0.4626], ["Ge", 0.5346, 0.5259, 0.4502], ["Ge", 0.7287, 0.7462, 0.4614], ["Ge", 0.1283, 0.3787, 0.4158], ["Ge", 0.3701, 0.1256, 0.4061], ["Ge", 0.1332, 0.8862, 0.4085], ["Ge", 0.3851, 0.6271, 0.4084], ["Ge", 0.6392, 0.3839, 0.4062], ["Ge", 0.8745, 0.117, 0.421], ["Ge", 0.6226, 0.8837, 0.4143], ["Ge", 0.8705, 0.6433, 0.4106], ["Ge", 0.9958, 0.2498, 0.3705], ["Ge", 0.2518, 0.0024, 0.3617], ["Ge", 0.0034, 0.7583, 0.3655], ["Ge", 0.2524, 0.4994, 0.3665], ["Ge", 0.503, 0.2557, 0.3648], ["Ge", 0.7518, 0.0045, 0.3682], ["Ge", 0.5036, 0.7585, 0.3654], ["Ge", 0.7611, 0.5092, 0.3634], ["Ge", 0.125, 0.125, 0.3193], ["Ge", 0.375, 0.375, 0.3193], ["Ge", 0.125, 0.625, 0.3193], ["Ge", 0.375, 0.875, 0.3193], ["Ge", 0.625, 0.125, 0.3193], ["Ge", 0.875, 0.375, 0.3193], ["Ge", 0.625, 0.625, 0.3193], ["Ge", 0.875, 0.875, 0.3193], ["Ge", 0.0, 0.0, 0.2737], ["Ge", 0.25, 0.25, 0.2737], ["Ge", 0.0, 0.5, 0.2737], ["Ge", 0.25, 0.75, 0.2737], ["Ge", 0.5, 0.0, 0.2737], ["Ge", 0.75, 0.25, 0.2737], ["Ge", 0.5, 0.5, 0.2737], ["Ge", 0.75, 0.75, 0.2737], ["Ge", 0.125, 0.375, 0.2281], ["Ge", 0.375, 0.125, 0.2281], ["Ge", 0.125, 0.875, 0.2281], ["Ge", 0.375, 0.625, 0.2281], ["Ge", 0.625, 0.375, 0.2281], ["Ge", 0.875, 0.125, 0.2281], ["Ge", 0.625, 0.875, 0.2281], ["Ge", 0.875, 0.625, 0.2281], ["Ge", 0.0, 0.25, 0.1825], ["Ge", 0.25, 0.0, 0.1825], ["Ge", 0.0, 0.75, 0.1825], ["Ge", 0.25, 0.5, 0.1825], ["Ge", 0.5, 0.25, 0.1825], ["Ge", 0.75, 0.0, 0.1825], ["Ge", 0.5, 0.75, 0.1825], ["Ge", 0.75, 0.5, 0.1825], ["Ge", 0.125, 0.125, 0.1368], ["Ge", 0.375, 0.375, 0.1368], ["Ge", 0.125, 0.625, 0.1368], ["Ge", 0.375, 0.875, 0.1368], ["Ge", 0.625, 0.125, 0.1368], ["Ge", 0.875, 0.375, 0.1368], ["Ge", 0.625, 0.625, 0.1368], ["Ge", 0.875, 0.875, 0.1368], ["Ge", 0.0058, 0.994, 0.0926], ["Ge", 0.2624, 0.2394, 0.0915], ["Ge", 0.0162, 0.4857, 0.0892], ["Ge", 0.2578, 0.7428, 0.09], ["Ge", 0.5072, 0.9952, 0.089], ["Ge", 0.7536, 0.2465, 0.0883], ["Ge", 0.5114, 0.4884, 0.0909], ["Ge", 0.7629, 0.7423, 0.0918], ["Ge", 0.1728, 0.3824, 0.0441], ["Ge", 0.392, 0.1267, 0.0408], ["Ge", 0.1314, 0.87, 0.0473], ["Ge", 0.4007, 0.6236, 0.0464], ["Ge", 0.6254, 0.3618, 0.0386], ["Ge", 0.8949, 0.1257, 0.0464], ["Ge", 0.6624, 0.8889, 0.0481], ["Ge", 0.8914, 0.6152, 0.0461], ["Ge", 0.0583, 0.2274, 0.0071], ["Ge", 0.2478, 0.9987, 0.0004], ["Ge", 0.0031, 0.7542, 0.9997], ["Ge", 0.3345, 0.4903, 0.9882], ["Ge", 0.5049, 0.2403, 0.9769], ["Ge", 0.8127, 0.9841, 0.9923], ["Ge", 0.5589, 0.7366, 0.0082], ["Ge", 0.7494, 0.5115, 0.0003], ["Al", 0.9949, 0.4871, 0.8462], ["O", 0.6506, 0.6273, 0.9789], ["O", 0.3233, 0.6471, 0.808], ["O", 0.8512, 0.552, 0.8438], ["Al", 0.3119, 0.4137, 0.7362], ["O", 0.3358, 0.2327, 0.5023], ["O", 0.1475, 0.3995, 0.5991], ["O", 0.0355, 0.4331, 0.6785], ["Al", 0.2872, 0.0208, 0.7872], ["Ti", 0.3937, 0.8658, 0.5454], ["O", 0.9118, 0.6574, 0.6601], ["O", 0.4936, 0.819, 0.8009], ["O", 0.959, 0.1747, 0.585], ["O", 0.7178, 0.2381, 0.5973], ["O", 0.5678, 0.9339, 0.8777], ["Al", 0.0143, 0.023, 0.7654], ["Al", 0.4735, 0.8602, 0.746], ["Al", 0.8223, 0.7175, 0.8608], ["Al", 0.6403, 0.5023, 0.6454], ["Al", 0.0757, 0.4623, 0.7331], ["O", 0.4477, 0.995, 0.5094], ["Al", 0.1931, 0.8656, 0.7175], ["Al", 0.6278, 0.79, 0.6675], ["O", 0.164, 0.9881, 0.7519], ["O", 0.0346, 0.4941, 0.9021], ["O", 0.3202, 0.3972, 0.7972], ["Al", 0.2883, 0.6582, 0.7514], ["O", 0.3798, 0.3415, 0.9617], ["Al", 0.9155, 0.4992, 0.6528], ["O", 0.613, 0.4871, 0.586], ["O", 0.0405, 0.1515, 0.7929], ["Al", 0.0447, 0.1756, 0.5303], ["O", 0.2682, 0.9262, 0.6669], ["O", 0.562, 0.3505, 0.6493], ["O", 0.3401, 0.2418, 0.6169], ["Ti", 0.94, 0.2111, 0.8404], ["Ti", 0.061, 0.458, 0.5573], ["O", 0.6299, 0.6287, 0.4768], ["Ti", 0.4285, 0.4073, 0.9029], ["Ti", 0.5503, 0.6465, 0.9172], ["O", 0.6395, 0.5261, 0.7017], ["O", 0.0849, 0.938, 0.9007], ["O", 0.9717, 0.5486, 0.7583], ["Al", 0.1569, 0.3524, 0.6529], ["O", 0.0982, 0.1899, 0.881], ["Al", 0.7071, 0.2775, 0.8955], ["O", 0.2284, 0.7221, 0.8889], ["O", 0.8328, 0.8676, 0.8859], ["O", 0.7418, 0.7774, 0.8156], ["O", 0.4151, 0.0076, 0.7533], ["O", 0.5434, 0.1816, 0.7947], ["O", 0.8148, 0.2026, 0.8074], ["O", 0.9596, 0.7632, 0.565], ["O", 0.9752, 0.7422, 0.8444], ["O", 0.4624, 0.4332, 0.4863], ["Al", 0.5241, 0.6306, 0.5869], ["Al", 0.1483, 0.2619, 0.7946], ["Al", 0.1652, 0.8561, 0.6319], ["O", 0.0382, 0.3305, 0.5227], ["O", 0.2905, 0.916, 0.829], ["O", 0.336, 0.7945, 0.7305], ["Ti", 0.5679, 0.5982, 0.7427], ["O", 0.5368, 0.5107, 0.8793], ["Al", 0.823, 0.8876, 0.7826], ["O", 0.0615, 0.8444, 0.6854], ["Al", 0.7918, 0.0144, 0.9027], ["O", 0.4826, 0.0979, 0.9498], ["O", 0.4655, 0.7339, 0.8804], ["O", 0.5671, 0.1747, 0.4687], ["Al", 0.9898, 0.6763, 0.6095], ["O", 0.6284, 0.0081, 0.7221], ["O", 0.4973, 0.2586, 0.5558], ["O", 0.1223, 0.1315, 0.4776], ["O", 0.8947, 0.768, 0.7508], ["O", 0.1294, 0.6572, 0.4671], ["Al", 0.7689, 0.0045, 0.6964], ["O", 0.142, 0.7455, 0.7592], ["O", 0.8849, 0.8478, 0.9837], ["Ti", 0.6835, 0.5114, 0.8451], ["O", 0.0374, 0.3487, 0.8249], ["Al", 0.618, 0.8675, 0.8293], ["O", 0.8663, 0.3041, 0.8905], ["O", 0.9618, 0.9304, 0.8059], ["O", 0.39, 0.0213, 0.5904], ["O", 0.8783, 0.9969, 0.7366], ["O", 0.6778, 0.3275, 0.5113], ["O", 0.7767, 0.8543, 0.6768], ["O", 0.5223, 0.8892, 0.653], ["Al", 0.1748, 0.8308, 0.9252], ["O", 0.1344, 0.0999, 0.978], ["O", 0.2733, 0.8194, 0.5851], ["O", 0.428, 0.2953, 0.8643], ["O", 0.3106, 0.8012, 0.4991], ["O", 0.1135, 0.5652, 0.8232], ["O", 0.4382, 0.5524, 0.9473], ["O", 0.7839, 0.4191, 0.6538], ["Ti", 0.0147, 0.6846, 0.7858], ["Al", 0.8861, 0.8949, 0.5385], ["Al", 0.4099, 0.2647, 0.8093], ["O", 0.0724, 0.964, 0.6116], ["Ti", 0.3528, 0.1672, 0.568], ["O", 0.9233, 0.0642, 0.871], ["O", 0.5788, 0.758, 0.7224], ["O", 0.6252, 0.5487, 0.7941], ["Al", 0.9166, 0.7855, 0.6947], ["O", 0.9561, 0.0466, 0.5152], ["O", 0.6574, 0.229, 0.7123], ["Ti", 0.4192, 0.2829, 0.6679], ["O", 0.0806, 0.7262, 0.9507], ["O", 0.1228, 0.2029, 0.6588], ["Ti", 0.042, 0.1024, 0.9198], ["O", 0.2819, 0.1722, 0.8016], ["O", 0.7951, 0.115, 0.6567], ["O", 0.2817, 0.4863, 0.8829], ["O", 0.6973, 0.6531, 0.8883], ["O", 0.5181, 0.7982, 0.9566], ["Al", 0.9738, 0.901, 0.8616], ["O", 0.2076, 0.5391, 0.7332], ["O", 0.294, 0.3885, 0.6771], ["O", 0.694, 0.9747, 0.9496], ["O", 0.415, 0.5534, 0.7373], ["O", 0.9518, 0.525, 0.5977], ["O", 0.7769, 0.826, 0.5048], ["Al", 0.6804, 0.1345, 0.8202], ["O", 0.5056, 0.7623, 0.5557], ["Al", 0.1706, 0.579, 0.9134], ["O", 0.6978, 0.1284, 0.8784], ["O", 0.6162, 0.6606, 0.6341], ["O", 0.1555, 0.3326, 0.7451], ["O", 0.2806, 0.9103, 0.9549], ["O", 0.5926, 0.3098, 0.9332], ["Ti", 0.7108, 0.2681, 0.6613], ["O", 0.807, 0.9763, 0.5763], ["Al", 0.2511, 0.6612, 0.5896], ["O", 0.0103, 0.8474, 0.4958], ["Al", 0.2601, 0.5145, 0.8281], ["Al", 0.4856, 0.2877, 0.5006], ["O", 0.8835, 0.0664, 0.9471], ["O", 0.1804, 0.1479, 0.5624], ["O", 0.701, 0.9847, 0.8041], ["Al", 0.9428, 0.3899, 0.9298], ["O", 0.4509, 0.1198, 0.6752], ["O", 0.8262, 0.4559, 0.9562], ["Ti", 0.3484, 0.7746, 0.8441], ["Ti", 0.5397, 0.9542, 0.933], ["Al", 0.0448, 0.7028, 0.5187], ["O", 0.148, 0.6088, 0.5503], ["O", 0.3809, 0.5901, 0.5974], ["Ti", 0.0917, 0.1174, 0.6125], ["Al", 0.6313, 0.3378, 0.5667], ["O", 0.6757, 0.3568, 0.8486], ["O", 0.1362, 0.6987, 0.6275], ["O", 0.2028, 0.5299, 0.9649], ["O", 0.9676, 0.5617, 0.507], ["Ti", 0.5298, 0.1297, 0.7332], ["Al", 0.4069, 0.9833, 0.6474], ["O", 0.4217, 0.2868, 0.731], ["O", 0.0139, 0.2728, 0.9554], ["Al", 0.8168, 0.1121, 0.5981]]}, "structure_after_r2scan": {"lattice_angstrom": [[11.361, 0.0, 0.0], [0.0, 11.361, 0.0], [0.0, 0.0, 31.132]], "sites_fractional": [["Ge", 0.0053, 0.9864, 0.4648], ["Ge", 0.2212, 0.2174, 0.4554], ["Ge", 0.0073, 0.5354, 0.4523], ["Ge", 0.2407, 0.7431, 0.4505], ["Ge", 0.4896, 0.0205, 0.4579], ["Ge", 0.7078, 0.2453, 0.4639], ["Ge", 0.5277, 0.5198, 0.4507], ["Ge", 0.7176, 0.7406, 0.461], ["Ge", 0.1201, 0.3768, 0.4158], ["Ge", 0.3614, 0.1218, 0.4068], ["Ge", 0.1263, 0.8846, 0.4095], ["Ge", 0.3774, 0.6231, 0.4098], ["Ge", 0.6342, 0.3797, 0.4072], ["Ge", 0.8642, 0.1115, 0.4201], ["Ge", 0.6152, 0.8802, 0.4146], ["Ge", 0.8627, 0.6409, 0.4104], ["Ge", 0.991, 0.2457, 0.37], ["Ge", 0.2469, 0.9974, 0.3613], ["Ge", 0.9998, 0.7547, 0.3651], ["Ge", 0.2479, 0.4964, 0.3662], ["Ge", 0.499, 0.2518, 0.3651], ["Ge", 0.7451, 0.9994, 0.3671], ["Ge", 0.4976, 0.7539, 0.3654], ["Ge", 0.7563, 0.5048, 0.3631], ["Ge", 0.125, 0.125, 0.3193], ["Ge", 0.375, 0.375, 0.3193], ["Ge", 0.125, 0.625, 0.3193], ["Ge", 0.375, 0.875, 0.3193], ["Ge", 0.625, 0.125, 0.3193], ["Ge", 0.875, 0.375, 0.3193], ["Ge", 0.625, 0.625, 0.3193], ["Ge", 0.875, 0.875, 0.3193], ["Ge", 0.0, 0.0, 0.2737], ["Ge", 0.25, 0.25, 0.2737], ["Ge", 0.0, 0.5, 0.2737], ["Ge", 0.25, 0.75, 0.2737], ["Ge", 0.5, 0.0, 0.2737], ["Ge", 0.75, 0.25, 0.2737], ["Ge", 0.5, 0.5, 0.2737], ["Ge", 0.75, 0.75, 0.2737], ["Ge", 0.125, 0.375, 0.2281], ["Ge", 0.375, 0.125, 0.2281], ["Ge", 0.125, 0.875, 0.2281], ["Ge", 0.375, 0.625, 0.2281], ["Ge", 0.625, 0.375, 0.2281], ["Ge", 0.875, 0.125, 0.2281], ["Ge", 0.625, 0.875, 0.2281], ["Ge", 0.875, 0.625, 0.2281], ["Ge", 0.0, 0.25, 0.1825], ["Ge", 0.25, 0.0, 0.1825], ["Ge", 0.0, 0.75, 0.1825], ["Ge", 0.25, 0.5, 0.1825], ["Ge", 0.5, 0.25, 0.1825], ["Ge", 0.75, 0.0, 0.1825], ["Ge", 0.5, 0.75, 0.1825], ["Ge", 0.75, 0.5, 0.1825], ["Ge", 0.125, 0.125, 0.1368], ["Ge", 0.375, 0.375, 0.1368], ["Ge", 0.125, 0.625, 0.1368], ["Ge", 0.375, 0.875, 0.1368], ["Ge", 0.625, 0.125, 0.1368], ["Ge", 0.875, 0.375, 0.1368], ["Ge", 0.625, 0.625, 0.1368], ["Ge", 0.875, 0.875, 0.1368], ["Ge", 0.0007, 0.998, 0.0924], ["Ge", 0.2584, 0.242, 0.0916], ["Ge", 0.0101, 0.4908, 0.0891], ["Ge", 0.2527, 0.7467, 0.0908], ["Ge", 0.5027, 0.9986, 0.0888], ["Ge", 0.7478, 0.252, 0.0891], ["Ge", 0.506, 0.4925, 0.091], ["Ge", 0.7589, 0.7461, 0.0919], ["Ge", 0.1601, 0.3797, 0.0443], ["Ge", 0.3804, 0.1259, 0.0398], ["Ge", 0.1233, 0.8709, 0.0472], ["Ge", 0.3894, 0.6265, 0.0468], ["Ge", 0.615, 0.3643, 0.0392], ["Ge", 0.8832, 0.1279, 0.0463], ["Ge", 0.6531, 0.8884, 0.0473], ["Ge", 0.8814, 0.6181, 0.0448], ["Ge", 0.0418, 0.2312, 0.007], ["Ge", 0.2307, 0.0037, 0.9996], ["Ge", 0.9912, 0.7595, 0.9998], ["Ge", 0.3054, 0.4934, 0.9921], ["Ge", 0.4877, 0.2447, 0.979], ["Ge", 0.7974, 0.9871, 0.9934], ["Ge", 0.544, 0.7396, 0.0092], ["Ge", 0.7325, 0.5157, 0.0013], ["Al", 0.97, 0.4958, 0.8464], ["O", 0.6303, 0.6285, 0.9794], ["O", 0.3013, 0.6533, 0.807], ["O", 0.8251, 0.5576, 0.844], ["Al", 0.2882, 0.4157, 0.7365], ["O", 0.3159, 0.2272, 0.5022], ["O", 0.1229, 0.3968, 0.5988], ["O", 0.0118, 0.4331, 0.6784], ["Al", 0.2533, 0.0274, 0.7879], ["Ti", 0.3754, 0.8583, 0.5452], ["O", 0.8865, 0.6567, 0.6593], ["O", 0.4691, 0.8324, 0.8004], ["O", 0.9352, 0.1699, 0.5853], ["O", 0.6939, 0.2305, 0.5992], ["O", 0.545, 0.9408, 0.8782], ["Al", 0.982, 0.0305, 0.7641], ["Al", 0.4587, 0.8734, 0.744], ["Al", 0.7956, 0.7235, 0.8603], ["Al", 0.6175, 0.4944, 0.6464], ["Al", 0.0534, 0.4685, 0.7324], ["O", 0.4348, 0.985, 0.509], ["Al", 0.1675, 0.8701, 0.7175], ["Al", 0.5997, 0.7842, 0.6671], ["O", 0.1329, 0.9938, 0.7516], ["O", 0.011, 0.5038, 0.902], ["O", 0.2994, 0.4024, 0.7985], ["Al", 0.2684, 0.6641, 0.75], ["O", 0.3646, 0.3497, 0.9634], ["Al", 0.8903, 0.4971, 0.6525], ["O", 0.5914, 0.4771, 0.5869], ["O", 0.0087, 0.1598, 0.7915], ["Al", 0.0252, 0.1712, 0.5291], ["O", 0.242, 0.9267, 0.6666], ["O", 0.5402, 0.3435, 0.6524], ["O", 0.3202, 0.2459, 0.6141], ["Ti", 0.9106, 0.2185, 0.8402], ["Ti", 0.0372, 0.4547, 0.5562], ["O", 0.6208, 0.6233, 0.4777], ["Ti", 0.3908, 0.4225, 0.9054], ["Ti", 0.5228, 0.6526, 0.9184], ["O", 0.6177, 0.5189, 0.7029], ["O", 0.0602, 0.9442, 0.8998], ["O", 0.9481, 0.5557, 0.7565], ["Al", 0.1314, 0.3512, 0.6524], ["O", 0.0739, 0.195, 0.8799], ["Al", 0.6873, 0.2829, 0.8984], ["O", 0.2067, 0.7299, 0.8874], ["O", 0.809, 0.8737, 0.8858], ["O", 0.7156, 0.7856, 0.8153], ["O", 0.3806, 0.0174, 0.7545], ["O", 0.5113, 0.1883, 0.7977], ["O", 0.784, 0.2142, 0.8082], ["O", 0.942, 0.7586, 0.5639], ["O", 0.9487, 0.7483, 0.8432], ["O", 0.4618, 0.4266, 0.4888], ["Al", 0.5016, 0.6202, 0.5871], ["Al", 0.1182, 0.2675, 0.7954], ["Al", 0.142, 0.8526, 0.6316], ["O", 0.0162, 0.3259, 0.5227], ["O", 0.261, 0.9226, 0.8293], ["O", 0.3152, 0.8031, 0.7309], ["Ti", 0.5444, 0.5958, 0.7425], ["O", 0.5088, 0.5157, 0.8817], ["Al", 0.7964, 0.8946, 0.7826], ["O", 0.035, 0.8452, 0.6848], ["Al", 0.7688, 0.0204, 0.9035], ["O", 0.4634, 0.1007, 0.9515], ["O", 0.4407, 0.7412, 0.8806], ["O", 0.5563, 0.1713, 0.4701], ["Al", 0.9677, 0.6723, 0.6087], ["O", 0.5806, 0.9879, 0.7258], ["O", 0.4837, 0.2506, 0.554], ["O", 0.1047, 0.1285, 0.4772], ["O", 0.8714, 0.7751, 0.7506], ["O", 0.1163, 0.652, 0.4672], ["Al", 0.7241, 0.0039, 0.699], ["O", 0.1197, 0.7506, 0.7583], ["O", 0.8779, 0.8562, 0.9829], ["Ti", 0.6561, 0.5173, 0.8469], ["O", 0.0099, 0.3556, 0.8254], ["Al", 0.5933, 0.8773, 0.8294], ["O", 0.8455, 0.3096, 0.8912], ["O", 0.9349, 0.9389, 0.8056], ["O", 0.3663, 0.0212, 0.5901], ["O", 0.8411, 0.0033, 0.7375], ["O", 0.69, 0.3171, 0.5141], ["O", 0.745, 0.8529, 0.6785], ["O", 0.4957, 0.885, 0.6518], ["Al", 0.1555, 0.8405, 0.9229], ["O", 0.1154, 0.1044, 0.9778], ["O", 0.2563, 0.8147, 0.5868], ["O", 0.3968, 0.3008, 0.87], ["O", 0.2879, 0.7924, 0.5014], ["O", 0.0885, 0.5709, 0.8219], ["O", 0.4084, 0.5635, 0.9489], ["O", 0.7612, 0.4114, 0.6546], ["Ti", 0.9908, 0.6908, 0.7845], ["Al", 0.87, 0.8902, 0.5376], ["Al", 0.3788, 0.2682, 0.8157], ["O", 0.0525, 0.9605, 0.6095], ["Ti", 0.3322, 0.1647, 0.5663], ["O", 0.8982, 0.0715, 0.8709], ["O", 0.5514, 0.752, 0.7218], ["O", 0.5974, 0.5545, 0.7959], ["Al", 0.8889, 0.787, 0.6937], ["O", 0.9406, 0.0406, 0.5154], ["O", 0.6349, 0.2021, 0.7123], ["Ti", 0.3926, 0.2795, 0.6663], ["O", 0.0665, 0.731, 0.9494], ["O", 0.1009, 0.2009, 0.6582], ["Ti", 0.0191, 0.1088, 0.9195], ["O", 0.2504, 0.1783, 0.8043], ["O", 0.765, 0.1032, 0.6563], ["O", 0.2536, 0.498, 0.883], ["O", 0.671, 0.6586, 0.8884], ["O", 0.4991, 0.8033, 0.958], ["Al", 0.9487, 0.9072, 0.8609], ["O", 0.1858, 0.5443, 0.7324], ["O", 0.2681, 0.385, 0.6775], ["O", 0.6749, 0.9769, 0.9505], ["O", 0.3919, 0.5515, 0.737], ["O", 0.9277, 0.5215, 0.5975], ["O", 0.7594, 0.8215, 0.505], ["Al", 0.6518, 0.1432, 0.822], ["O", 0.4846, 0.7523, 0.5561], ["Al", 0.143, 0.5942, 0.9157], ["O", 0.6746, 0.1351, 0.8798], ["O", 0.5911, 0.6524, 0.6347], ["O", 0.1328, 0.3397, 0.7466], ["O", 0.2606, 0.9194, 0.9529], ["O", 0.5885, 0.3074, 0.9404], ["Ti", 0.6872, 0.2581, 0.6615], ["O", 0.7885, 0.9687, 0.5756], ["Al", 0.2304, 0.6569, 0.59], ["O", 0.992, 0.8421, 0.4942], ["Al", 0.2355, 0.5233, 0.8276], ["Al", 0.4638, 0.2782, 0.4992], ["O", 0.8622, 0.0734, 0.9474], ["O", 0.1591, 0.1458, 0.5621], ["O", 0.6766, 0.995, 0.8055], ["Al", 0.9235, 0.3965, 0.93], ["O", 0.4212, 0.1171, 0.675], ["O", 0.8085, 0.4638, 0.9565], ["Ti", 0.3287, 0.7834, 0.842], ["Ti", 0.5205, 0.9595, 0.9339], ["Al", 0.028, 0.6988, 0.5175], ["O", 0.1276, 0.6054, 0.5508], ["O", 0.3582, 0.5822, 0.5985], ["Ti", 0.0692, 0.1144, 0.6117], ["Al", 0.6171, 0.3311, 0.5646], ["O", 0.6485, 0.3632, 0.8524], ["O", 0.1136, 0.6951, 0.6275], ["O", 0.1777, 0.5323, 0.9653], ["O", 0.9523, 0.5565, 0.5059], ["Ti", 0.4911, 0.1341, 0.7355], ["Al", 0.381, 0.9803, 0.6465], ["O", 0.3976, 0.2833, 0.7298], ["O", 0.9953, 0.2793, 0.9557], ["Al", 0.7939, 0.1032, 0.5982]]}, "definitions": "The barrier for holes is the channel's valence edge less the insulator's, and that for electrons is the insulator's conduction edge less the channel's. By our own rule, the glass's valence edge passes over one filled level for every 20 anions, which in oxides usually puts it 0.2 to 0.7 eV under the highest, and with nitrogen can put it further. Its conduction edge passes over up to as many empty levels that are spread over fewer than ten atoms.", "run_times": ["r²SCAN and HSE06 on the channel's crystal in our DFT code (8 atoms): 44 s on 16 vCPUs (Intel Xeon).", "melt, quench and vibrations of the glass with PET-MAD, 6 runs (114 atoms): 2,612 to 3,048 s each on 4 vCPUs (AMD EPYC).", "r²SCAN relaxation of the glass in our DFT code, 6 runs (114 atoms): 104 to 600 s each on 16 vCPUs (AMD EPYC, Intel Xeon).", "levels of the glass in our DFT code, once with HSE06 and twice with dielectric-dependent PBE0, 6 runs (114 atoms): 201 to 953 s each on 16 vCPUs (AMD EPYC).", "melt and quench of the insulator on the channel with PET-MAD, 10 runs (247 atoms): 846 to 2,100 s each on 16 vCPUs (AMD EPYC, Intel Xeon).", "r²SCAN relaxation of the stack in our DFT code, 10 runs (247 atoms): 188 to 564 s each on 16 vCPUs (AMD EPYC, Intel Xeon)."]}